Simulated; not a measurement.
{"material": "amorphous SiO₂/largely crystalline HfO₂ with an oxide layer of 50% Ba and 50% In", "family": "dipole layers between amorphous silica and largely crystalline hafnia", "design": {"dopant": "In", "codopant": "Ba", "share": 50}, "added_cations_1e14_per_cm2": {"Ba": 3.63, "In": 3.63}, "method": "Learned potentials made this structure. NEP89 quenched the two films, and PET-MAD relaxed them, and then, with every mass set to 25 u, melted the middle of the stack at 5000 K, held it at 3200 K for 4.5 ps, cooled it to 1400 K in 9 ps and then to 100 K, and relaxed it. r²SCAN at 500 eV (PAW, Γ point, dipole correction) then relaxed it for up to 12 steps, towards 0.12 eV/Å. Atoms tagged 0 stayed where the potentials put them, and those tagged 2 moved as one body. The undoped stacks' and crystalline oxides' values were calculated beforehand in the DFT code, with the same PAW files. A threshold shift is the vacuum step of a blank, which is the same stack with a layer of HfO₂, less this stack's.", "check_against_measurements": "This method missed its check: for six elements, differences between mean shifts were 0.32 V off, where 0.25 was allowed and predicting no change gives 0.44. That supports a large change's direction, and not its size. The other quantities are unchecked. No measured shift was compared for Ba. No measured shift was compared for In.", "limits": "There is no silicon channel, gate metal or fixed charge, and the layer was put at the interface by hand. The potentials have no explicit long-range electrostatics. PET-MAD's energies favour large dipoles more than r²SCAN's do, so it probably exaggerates differences between layers. The slab's free faces can set its gap. The melt's height is fixed by an assumed volume for each oxide, which the added thickness mostly repeats.", "note": "This is one small glass. Its step scatters from glass to glass by 0.6 to 1.2 V, depending on the layer, so only the mean of many is a prediction. A state's shares are as the DFT code divides it among the atoms, and another division would give other shares.", "zero_of_the_shifts": "The blank only adds HfO₂ to HfO₂, which should shift nothing, yet its vacuum step lies 0.26 ± 0.05 V from that of the stack with no layer, for an unknown cause. So the zero of these shifts is unsure by about that much, and those from the blank were mostly more negative than the measured ones.", "threshold_shift_of_all_cells_V": {"mean": -0.942, "standard_error": 0.076, "cells": 127, "mean_from_the_stack_with_no_layer": -0.672}, "r2SCAN": {"vacuum_step_hafnia_less_silica_eV": -0.762, "slab_gap_eV": 3.552, "highest_filled_state_shares": {"O": 0.95, "Si": 0.0, "Hf": 0.02, "Ba": 0.01, "In": 0.02}, "lowest_empty_state_shares": {"O": 0.57, "Si": 0.04, "Hf": 0.05, "Ba": 0.05, "In": 0.3}, "threshold_shift_V": -1.092, "largest_force_left_eV_per_angstrom": 0.102, "dopants": {"Ba": {"effective_coordination_number": 5.8, "oxygen_bond_angstrom": 2.705, "share_of_its_oxygens_on_Si": 0.42, "share_of_its_oxygens_on_Hf": 0.54}, "In": {"effective_coordination_number": 4.63, "oxygen_bond_angstrom": 2.141, "share_of_its_oxygens_on_Si": 0.31, "share_of_its_oxygens_on_Hf": 0.62}}, "Si_O_Si_bridges": 45, "oxygens_on_one_Si": 6, "O_O_bonds": 0}, "structure_from_the_learned_potentials": {"cell_angstrom": [10.5, 10.5, 29.0], "elements": "O O O O O O O O O O Si O O Si O Si O Si Si Si O O Si O Si Si O O O O O O O O O Si Si Si Si O O O O Si Si Si Si O O O O O O Si O Si Si Si O Si Si O O O Si O O O O O O O Hf O O Hf O O O Hf Hf O Hf O Hf Hf Hf Hf O Hf O O Hf O O O Hf Hf Hf O O O O O O O O O O O O Hf Hf O Hf Hf O O O Hf O O Hf O O O O O Hf O O O O O O Hf O O Hf O O O O Hf O Ba O In O Ba In O O In O In O O O O Ba Ba", "tags": "000000101001100110010111001110000001011111110011010100101011101010111111111211222211112211212122112222211112221211221211111121212122122122112222111111111111111111", "positions_angstrom": [[5.554, 1.892, 6.109], [6.562, 4.452, 5.601], [10.26, 9.547, 7.546], [0.335, 1.472, 8.665], [4.855, 10.169, 7.473], [3.696, 0.195, 5.133], [5.168, 2.403, 16.247], [0.95, 10.071, 5.22], [0.378, 7.828, 12.427], [6.982, 8.707, 7.574], [5.445, 3.518, 6.403], [2.061, 9.736, 12.53], [6.699, 1.454, 10.15], [2.313, 3.588, 6.037], [0.058, 5.784, 7.812], [3.494, 7.4, 9.618], [1.542, 5.345, 12.184], [0.138, 5.9, 6.198], [1.889, 1.726, 8.269], [3.64, 9.626, 12.005], [4.656, 7.613, 8.379], [1.967, 7.225, 9.014], [0.183, 6.343, 12.024], [7.914, 3.698, 9.652], [2.177, 0.62, 5.593], [10.296, 10.442, 8.875], [6.33, 3.643, 11.702], [1.402, 1.548, 11.724], [8.365, 2.033, 12.032], [8.821, 9.131, 5.516], [3.919, 3.954, 5.945], [5.776, 3.847, 7.993], [0.394, 7.495, 5.848], [2.238, 0.575, 7.201], [6.264, 9.827, 5.333], [7.338, 10.462, 10.113], [7.304, 8.705, 5.961], [2.902, 1.856, 11.095], [0.835, 6.018, 9.193], [9.697, 5.654, 13.249], [8.689, 0.016, 9.227], [6.152, 5.584, 9.951], [3.612, 8.67, 10.656], [2.585, 4.871, 10.986], [7.601, 5.665, 6.043], [6.919, 4.729, 8.797], [8.357, 0.498, 12.699], [4.591, 9.209, 13.21], [7.612, 5.646, 7.666], [3.628, 6.018, 10.492], [9.173, 5.46, 5.597], [9.983, 0.114, 12.77], [2.057, 3.175, 7.584], [10.387, 9.056, 6.004], [0.533, 9.954, 10.267], [5.102, 0.3, 5.989], [6.162, 5.28, 11.568], [5.566, 8.991, 8.339], [1.638, 4.676, 9.681], [0.799, 10.477, 11.794], [7.373, 2.729, 10.878], [7.103, 7.134, 5.506], [5.028, 5.716, 12.606], [1.957, 2.213, 5.17], [8.084, 6.124, 13.521], [1.336, 4.87, 5.687], [6.095, 9.495, 9.762], [7.534, 6.033, 12.01], [3.196, 3.427, 11.457], [10.287, 6.252, 10.428], [2.888, 1.638, 9.511], [7.744, 9.983, 11.6], [5.096, 3.08, 18.239], [1.289, 4.606, 19.638], [6.801, 7.43, 18.161], [1.49, 7.296, 22.335], [5.581, 9.786, 16.192], [8.471, 7.158, 20.219], [8.489, 5.931, 23.811], [10.24, 4.632, 23.44], [4.992, 2.047, 22.338], [4.992, 5.928, 23.807], [10.101, 5.795, 19.804], [8.586, 1.723, 20.302], [1.589, 3.038, 18.448], [8.602, 8.387, 18.326], [6.738, 9.88, 23.437], [6.742, 4.635, 23.438], [10.091, 6.999, 18.173], [6.868, 0.674, 19.775], [6.738, 8.408, 22.045], [10.404, 1.79, 18.152], [1.489, 2.046, 22.339], [1.545, 7.097, 20.104], [1.488, 8.736, 23.86], [8.487, 0.678, 23.814], [4.986, 8.284, 17.626], [10.352, 0.504, 19.793], [10.237, 9.882, 23.438], [3.24, 3.157, 22.053], [10.24, 3.158, 22.052], [8.486, 8.737, 23.857], [4.993, 3.488, 23.864], [3.171, 1.685, 18.178], [1.651, 9.831, 19.881], [4.968, 7.001, 20.18], [3.303, 4.252, 18.098], [4.986, 0.678, 23.81], [10.24, 8.407, 22.048], [3.239, 8.409, 22.048], [5.0, 1.733, 20.129], [8.489, 7.296, 22.332], [3.402, 5.643, 19.765], [1.52, 7.468, 16.443], [4.988, 7.296, 22.333], [3.241, 4.632, 23.44], [1.41, 1.886, 20.215], [1.49, 5.927, 23.808], [7.488, 0.184, 14.036], [6.652, 5.762, 19.616], [3.436, 6.884, 18.103], [5.166, 7.299, 15.709], [1.568, 8.249, 18.376], [3.194, 9.446, 17.852], [8.49, 3.489, 23.864], [10.494, 9.605, 18.051], [10.237, 5.879, 21.852], [0.8, 0.629, 15.38], [8.49, 2.045, 22.339], [6.811, 1.8, 18.153], [1.489, 3.485, 23.867], [3.232, 0.63, 21.853], [8.449, 9.842, 19.629], [3.24, 5.881, 21.853], [10.235, 0.629, 21.854], [3.456, 0.264, 19.586], [4.989, 8.736, 23.861], [6.737, 0.63, 21.853], [9.84, 0.634, 16.616], [5.326, 9.8, 19.163], [1.486, 0.677, 23.812], [6.741, 5.88, 21.85], [6.742, 3.158, 22.05], [3.238, 9.883, 23.438], [3.928, 0.744, 11.678], [0.001, 8.498, 14.685], [7.995, 7.645, 14.089], [6.785, 1.049, 16.086], [6.218, 4.712, 17.86], [8.476, 4.238, 16.837], [6.239, 8.753, 14.431], [8.376, 9.653, 16.663], [3.263, 4.702, 14.948], [2.412, 5.609, 16.558], [0.923, 3.998, 16.711], [5.149, 5.461, 14.662], [5.029, 4.449, 20.003], [7.303, 5.143, 14.558], [8.503, 4.735, 19.388], [8.642, 1.972, 15.805], [3.368, 0.585, 15.677], [0.948, 3.384, 14.123]]}, "structure_after_r2SCAN": {"cell_angstrom": [10.5, 10.5, 29.0], "elements": "O O O O O O O O O O Si O O Si O Si O Si Si Si O O Si O Si Si O O O O O O O O O Si Si Si Si O O O O Si Si Si Si O O O O O O Si O Si Si Si O Si Si O O O Si O O O O O O O Hf O O Hf O O O Hf Hf O Hf O Hf Hf Hf Hf O Hf O O Hf O O O Hf Hf Hf O O O O O O O O O O O O Hf Hf O Hf Hf O O O Hf O O Hf O O O O O Hf O O O O O O Hf O O Hf O O O O Hf O Ba O In O Ba In O O In O In O O O O Ba Ba", "tags": "000000101001100110010111001110000001011111110011010100101011101010111111111211222211112211212122112222211112221211221211111121212122122122112222111111111111111111", "positions_angstrom": [[5.554, 1.892, 6.109], [6.562, 4.452, 5.601], [10.26, 9.547, 7.546], [0.335, 1.472, 8.665], [4.855, 10.169, 7.473], [3.696, 0.195, 5.133], [5.859, 2.842, 15.875], [0.95, 10.071, 5.22], [0.653, 7.946, 12.199], [6.982, 8.707, 7.574], [5.445, 3.518, 6.403], [2.236, 9.816, 12.493], [6.713, 1.462, 10.177], [2.313, 3.588, 6.037], [0.058, 5.784, 7.812], [3.546, 7.416, 9.624], [1.765, 5.429, 12.091], [0.138, 5.9, 6.198], [1.889, 1.726, 8.269], [3.798, 9.684, 11.956], [4.656, 7.613, 8.379], [2.029, 7.22, 9.01], [0.426, 6.437, 11.937], [7.948, 3.677, 9.554], [2.177, 0.62, 5.593], [10.296, 10.442, 8.875], [6.513, 3.679, 11.716], [1.533, 1.568, 11.614], [8.597, 2.055, 11.818], [8.821, 9.131, 5.516], [3.919, 3.954, 5.945], [5.776, 3.847, 7.993], [0.394, 7.495, 5.848], [2.238, 0.575, 7.201], [6.264, 9.827, 5.333], [7.366, 10.477, 10.092], [7.304, 8.705, 5.961], [3.03, 1.878, 11.013], [0.912, 6.002, 9.155], [10.06, 5.834, 13.256], [8.691, 0.052, 9.172], [6.277, 5.618, 9.979], [3.685, 8.701, 10.631], [2.744, 4.887, 10.889], [7.601, 5.665, 6.043], [6.919, 4.729, 8.797], [8.568, 0.57, 12.545], [4.809, 9.325, 13.129], [7.612, 5.646, 7.666], [3.787, 6.042, 10.472], [9.173, 5.46, 5.597], [10.155, 0.133, 12.707], [2.057, 3.175, 7.584], [10.387, 9.056, 6.004], [0.598, 9.959, 10.222], [5.102, 0.3, 5.989], [6.459, 5.333, 11.588], [5.566, 8.991, 8.339], [1.778, 4.684, 9.606], [0.961, 10.495, 11.725], [7.473, 2.741, 10.816], [7.103, 7.134, 5.506], [5.481, 5.93, 12.685], [1.957, 2.213, 5.17], [8.43, 6.226, 13.405], [1.336, 4.87, 5.687], [6.121, 9.505, 9.755], [7.947, 5.927, 11.892], [3.336, 3.446, 11.391], [10.4, 6.206, 10.405], [2.975, 1.651, 9.435], [7.892, 9.994, 11.537], [5.765, 3.503, 17.866], [2.065, 5.111, 19.323], [7.569, 7.833, 17.814], [2.238, 7.87, 21.942], [6.212, 10.02, 16.036], [9.283, 7.704, 19.843], [9.238, 6.504, 23.418], [10.988, 5.205, 23.047], [5.74, 2.62, 21.945], [5.74, 6.501, 23.414], [10.859, 6.297, 19.427], [9.32, 2.262, 19.894], [2.308, 3.539, 18.081], [9.324, 8.829, 17.994], [7.486, 10.453, 23.044], [7.491, 5.208, 23.045], [10.836, 7.468, 17.76], [7.593, 1.163, 19.403], [7.487, 8.981, 21.652], [11.132, 2.257, 17.706], [2.237, 2.619, 21.946], [2.203, 7.628, 19.778], [2.237, 9.31, 23.467], [9.236, 1.252, 23.422], [5.644, 8.605, 17.525], [11.047, 1.038, 19.41], [10.986, 10.455, 23.045], [3.989, 3.73, 21.661], [10.988, 3.731, 21.659], [9.235, 9.31, 23.464], [5.742, 4.061, 23.472], [3.863, 2.125, 17.79], [2.343, 10.367, 19.545], [5.68, 7.549, 19.657], [4.029, 4.683, 17.75], [5.735, 1.251, 23.417], [10.988, 8.98, 21.655], [3.988, 8.982, 21.655], [5.738, 2.283, 19.719], [9.238, 7.869, 21.94], [4.084, 6.064, 19.418], [2.266, 8.123, 16.061], [5.737, 7.869, 21.94], [3.989, 5.205, 23.047], [2.118, 2.427, 19.824], [2.239, 6.5, 23.416], [7.653, 0.38, 13.854], [7.378, 6.204, 19.239], [3.96, 7.301, 17.812], [5.619, 7.45, 15.634], [2.263, 8.769, 18.068], [3.938, 9.878, 17.638], [9.239, 4.062, 23.472], [11.185, 10.087, 17.735], [10.985, 6.452, 21.46], [1.515, 1.059, 15.015], [9.238, 2.618, 21.947], [7.544, 2.22, 17.725], [2.237, 4.059, 23.475], [3.98, 1.203, 21.461], [9.156, 10.362, 19.23], [3.988, 6.454, 21.461], [10.984, 1.202, 21.462], [4.168, 0.767, 19.256], [5.738, 9.309, 23.468], [7.485, 1.203, 21.461], [10.555, 0.995, 16.235], [6.053, 10.294, 18.922], [2.235, 1.25, 23.419], [7.49, 6.453, 21.457], [7.491, 3.732, 21.658], [3.986, 10.456, 23.045], [4.081, 0.795, 11.593], [0.355, 8.59, 14.52], [8.275, 7.778, 13.843], [7.422, 1.329, 15.757], [6.916, 5.124, 17.507], [9.177, 4.413, 16.635], [6.529, 8.84, 14.272], [9.098, 10.004, 16.273], [3.72, 4.916, 14.802], [2.977, 6.187, 16.197], [1.467, 4.629, 16.53], [5.698, 5.452, 14.743], [5.754, 4.967, 19.675], [7.776, 5.247, 14.509], [9.227, 5.243, 19.086], [9.324, 2.234, 15.337], [4.044, 0.834, 15.352], [1.454, 3.592, 14.029]]}, "run_times": ["melt and quench of 2 cells with the learned potential PET-MAD, 64 runs (162 atoms): 2,210 to 11,181 s each on 4 vCPUs (AMD EPYC, Intel Xeon).", "r²SCAN relaxation, 127 runs (162 atoms): 112 to 1,257 s each on 16 vCPUs (AMD EPYC, Intel Xeon).", "HSE06 single point, 4 runs (162 atoms): 539 to 985 s each on 16 vCPUs (AMD EPYC, Intel Xeon)."]}